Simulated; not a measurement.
{"formula": "RbO3", "space_group": "P2_1/c", "property": "a calculation that gave no result", "of": {"calculation": "magnetocrystalline anisotropy", "settings": {"functional": "r2SCAN", "self-consistent": false}}, "method": {"name": "magnetocrystalline anisotropy, for the crystal as relaxed in r²SCAN", "program": "dft"}, "notes": ["The remaining notes are on the crystal's structure and ground state.", "r²SCAN can choose the wrong magnetic order, or give one to a crystal that really has none."], "caution": "The crystal's structure or ground state is in some doubt; see the notes after the results.", "structure": {"cell": {"a": 6.426, "b": 5.964, "c": 8.756, "beta": 122.49}, "sites": [["Rb", "4e", 0.2267, 0.2443, 0.0851], ["O", "4e", 0.0955, 0.5627, 0.7901], ["O", "4e", 0.2828, 0.7057, 0.8885], ["O", "4e", 0.3201, 0.7493, 0.5525]], "relaxed_in": "r²SCAN", "starting_structure": "a calculated one from the Materials Project"}, "ground_state": {"method": "r²SCAN", "program": "dft", "energy_above_hull_meV_per_atom": 42, "magnetic_order": "antiferromagnetic"}, "notes_on_the_results": {"notes": ["The anisotropy is not settled, since second variation couldn't be solved, and self-consistent runs alone aren't made for an order of so low a symmetry. The finest k-mesh has 36 points, with a smearing of 0.05 eV.", "The remaining notes are on the crystal's structure and ground state.", "Where a spin is spread over several atoms, as here, the gap in r²SCAN was typically about half of HSE06's in our tests."]}, "run_times": {"this_calculation": ["r²SCAN single point with force-theorem magnetic anisotropy, stopped by an error (16 atoms, 36 k-points, spin-polarised): 52 s on 16 vCPUs (AMD EPYC).", "r²SCAN single point (16 atoms, 36 k-points, spin-polarised): 20 s on 4 vCPUs (AMD EPYC).", "pymatgen, Ewald sums of magnetic dipoles: 1 s on 4 vCPUs (Intel Xeon).", "Together these used 15 vCPU-minutes."]}}